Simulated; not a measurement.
{"formula": "SrRuTaO6", "space_group": "P312", "property": "magnetocrystalline anisotropy and orbital moments", "method": {"name": "r²SCAN with spin–orbit coupling, in the projected form, by second variation", "program": "dft", "known_error": "On insulators with first-row d³ or high-spin d⁵ ions in our tests, it missed the measured anisotropy by up to 0.35 meV per magnetic atom. On eight of those in the DFT code, second variation missed by up to 0.13 meV, which was half of that crystal's measured value, and gave the wrong sign for one with a tiny anisotropy. r²SCAN has no unique form for spins that can tilt. On 60 random magnets with small cells, in the DFT code but with older PAW data and coarser k-meshes, the spin–orbit part in its multicollinear form, which we trust less, differed from the projected form's by a median of 21%, and had the other sign for 6. In the projected form, second variation came within 10% of self-consistent runs for 56 of the 58 of those that had both."}, "notes": ["These values belong to the calculated collinear order, which may well not be the real one, and another order would have others.", "With so heavy an element, second variation can be a third off a self-consistent result.", "With 4d and 5d ions we have set three insulators against measurements, whose sizes are uncertain by a factor of two or three. For SrRu₂O₆ and NaOsO₃ r²SCAN gave the measured easy axis, but a smaller size, by up to about five times, or fifteen with canting left out. For (NH₄)₂ReF₆, with rubidium standing in for its ammonium, it gave about twice the size that a powder's susceptibility suggests, and the other sign.", "The anisotropy is for 0 K, and includes the dipolar energy. We haven't tested the orbital moments against measurements.", "The remaining notes are on the crystal's structure and ground state.", "The magnetic orders were compared without spin–orbit coupling, which is strong on Ru, and can change which is lowest.", "r²SCAN can choose the wrong magnetic order, or give one to a crystal that really has none."], "caution": "The crystal's structure or ground state is in some doubt; see the notes after the results.", "structure": {"cell": {"a": 5.239, "c": 5.355}, "sites": [["Sr", "1a", 0, 0, 0], ["Ru", "1d", "1/3", "2/3", 0.5], ["Ta", "1f", "2/3", "1/3", 0.5], ["O", "6l", 0.0046, 0.3794, 0.297]], "relaxed_in": "r²SCAN", "starting_structure": "a calculated one from the Alexandria database"}, "values": {"anisotropy_constant_MJ_per_m3": 1.36, "anisotropy_energy_meV_per_magnetic_atom": 1.1, "easy_axis": "c", "hard_axis": "[120]", "direction_is_clear_of_the_known_error": true, "orbital_moments_μB": {"spins along c": {"Ru": -0.017, "O": 0.003}, "spins along a": {"Ru": -0.018, "O": 0.003}}}, "ground_state": {"method": "r²SCAN", "program": "dft", "energy_above_hull_meV_per_atom": 51, "magnetic_order": "antiferromagnetic"}, "notes_on_the_results": {"notes": ["In the calculated order, spins are opposed in 2/3 of the Ru–Ru pairs at 5.24 Å and in all at 5.36 Å. The real crystal's pattern can be another.", "Spin–orbit coupling is added to the collinear state by second variation. In r²SCAN the spin moments within atomic spheres are Ru ±1.61, O ±0.11 μB. Without spin–orbit coupling, and on a rough k-mesh, the gap is about 1.6 eV.", "The easiest direction is c. Spins along a cost 1.08 meV per magnetic atom more, and along [120], the hardest, 1.12. The barrier between the first two is K = 1.36 MJ/m³. The order has less symmetry than the crystal, and this is for the domain whose spins are reversed by the shortest step along [110] and kept by that along a.", "In meV per magnetic atom, the energy along a less that along c is made of +1.09 from spin–orbit coupling in second variation and −0.01 from the dipolar fields between the atoms (without a sample's shape). Half the change in each element's spin–orbit energy is Sr −0.01, Ru +0.67, Ta +0.37, O +0.05. That splits what two elements cause together equally between them, and would add up to the first part if second order were exact.", "Orbital moments are means over a site's atoms, projected on orthogonalised (Löwdin) atomic orbitals, in second variation, and positive where parallel to the atom's spin.", "The dipolar part is summed over the spin density of the run without spin–orbit coupling. It leaves out each atom's field on itself, taking an atom to be all the points that lie nearest to it.", "In its projected form, r²SCAN sees the spin density only along the direction that is being tested, so a tilt of the spins away from that direction has no exchange field.", "The finest k-mesh has 288 points, with a smearing of 0.05 eV. The directions are compared by their free energies at that smearing. The PAW data and the cutoff, of 594 eV, are the defaults of the DFT code.", "The remaining notes are on the crystal's structure and ground state.", "A non-collinear magnetic order, of which none was calculated, is likely to be lower.", "Without a U, the gap in r²SCAN of a compound with moments on an open d shell can be several times too narrow."]}, "run_times": {"this_property": ["r²SCAN single point (18 atoms, 36 k-points, spin-polarised): 16 s on 4 vCPUs (Intel Xeon).", "NumPy and SciPy, dipolar sum over the spin density: 8 s on 4 vCPUs (Intel Xeon).", "r²SCAN single point with force-theorem magnetic anisotropy, continued from the converged state (18 atoms, 36 k-points, 288-point k-mesh for the non-self-consistent bands, spin-polarised): 3.7 min on 4 vCPUs (Intel Xeon).", "Together these used 16 vCPU-minutes."]}}